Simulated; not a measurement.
{"formula": "ZrMn2", "space_group": "P6_3/mmc", "property": "altermagnetism and spin splitting", "method": {"name": "r²SCAN", "program": "dft", "known_error": "Its classing of a given order agreed with a second analysis for all 137 antiferromagnets in our tests, so it is as sure as the calculated order and structure."}, "notes": ["The remaining notes are on the crystal's structure and ground state.", "A non-collinear magnetic order, of which none was calculated, may be lower.", "r²SCAN can give a metal moments that are too large, or that the real one lacks, and can choose the wrong order.", "r²SCAN's large moments on Mn made several metals' volumes over 5% too large in our tests."], "caution": "The crystal's structure or ground state is in some doubt; see the notes after the results.", "values": {"is_altermagnet": false, "largest_spin_moment_within_a_sphere_μB": 3.4, "best_other_order_less_best_altermagnet_meV_per_magnetic_atom": -72}, "structure": {"cell": {"a": 5.241, "c": 8.384}, "sites": [["Zr", "4f", "1/3", "2/3", 0.069], ["Mn", "2a", 0, 0, 0], ["Mn", "6h", 0.8294, 0.6588, 0.25]], "relaxed_in": "r²SCAN", "starting_structure": "a calculated one from the Materials Project"}, "ground_state": {"method": "r²SCAN", "program": "dft", "energy_above_hull_meV_per_atom": 0, "magnetic_order": "antiferromagnetic"}, "notes_on_the_results": {"notes": ["In the calculated order, spins are opposed in 2/3 of the Mn2–Mn2 pairs at 2.56 Å and in all of the Mn1–Mn2 pairs at 2.61 Å. An element's sites are numbered as they come in the structure. The real crystal's pattern can be another.", "It isn't an altermagnet, since a translation takes one spin's atoms to the other's, which makes the two spins' bands the same at every k-point. Of the orders that were searched, the best altermagnet lies 72 meV per Mn higher. That compares the best order of each sort on the structure and k-points of the search's rougher runs, and so leaves out what each gains by relaxing.", "The remaining notes are on the crystal's structure and ground state.", "In its magnetic order, a distortion strains the crystal by up to 1.3% and shifts atoms by up to 0.08 Å, which is averaged out in the structure that is given."]}}